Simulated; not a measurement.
{"material": "I4/mcm W₅Si₃(110) on Pm-3m Ba₃SnO(110)", "family": "joints between two conductors", "design": {"substrate": "Ba3SnO", "film": "W5Si3", "fit": 1}, "method": "One abrupt interface between two stoichiometric slabs in vacuum, at 0 K, with the film strained to the substrate. Indices are on the axes of each space group's standard setting. Each crystal was relaxed beforehand in r²SCAN+rVV10 in VASP. The learned potential PET-MAD ranked its faces and endings, and with D3 chose the arrangement, and but for magnetic metals and some other magnets set the film's thinning and inner displacements and each slab's far face, which DFT holds as they are. r²SCAN+rVV10 in our DFT code (PAW, 480 eV, dipole correction) relaxed up to 6 Å on each side of the interface, and the same atoms of each slab alone, for up to three pairs of endings. The values are those of the pair with the highest work of separation less the cost of its two cuts, which is the potential's less what the bare slabs gain in DFT.", "check_against_measurements": {"summary": "The works were compared with published values for 30 pairs. The 6 pairs of solid elements, whose values rest on estimated surface energies, were 0.27 J/m² off (root mean square), but the 24 of a metal on a carbide, nitride or boride, mostly measured as liquid drops and then raised by 28% (the median by which the solid metals' calculated surface energies exceed their liquids' measured surface tensions), were 1.3 J/m² too high on average, and their differences hardly beat predicting none (1.15 against 1.26 J/m²). The work functions of 41 faces, nearly all of elements, were 0.31 eV off, and 0.11 eV too low on average. Works between other compounds, and the distance, are unchecked. About a fifth of the library was added after this comparison: most of its magnets, ordered alloys and semimetals, every crystal of over 24 atoms, and those with Pr, Nd or a noble gas.", "properties": {"work of separation": {"bar": "missed, with an error in a change of 1.18 J/m², against a bar of 0.45 and 1.44 for predicting no change", "least_change_taken_as_resolved": "1.45 J/m²"}, "contact potential": {"bar": "missed, with an error in a change of 0.41 eV, against a bar of 0.30 and 0.82 for predicting no change", "least_change_taken_as_resolved": "0.45 eV"}}}, "warnings": ["Nothing tests how far the two crystals would react in time, or whether this interface could be grown. Other faces, endings or oxygen contents can give very different values."], "caution": "Some of these results are doubtful; see the notes after them.", "substrate": {"formula": "Ba3SnO", "space_group": "Pm-3m", "lattice_lengths_A": [5.438, 5.438, 5.438], "face": "(110)", "cells_in_the_ending": 1, "outer_planes_before_relaxing": "Ba, BaSnO at 1.9 Å (the cut goes through a plane of Ba₂, and leaves it partly filled, with Ba)", "on_the_relaxed_bare_face": "each element's outermost atom lies at a depth of 0.0 Å for Ba, 1.4 Å for O and 1.8 Å for Sn", "bare_work_function_eV": 1.75}, "film": {"formula": "W5Si3", "space_group": "I4/mcm", "lattice_lengths_A": [9.595, 9.595, 4.925], "face": "(110)", "cells_in_the_ending": 1, "outer_planes_before_relaxing": "Si, W₂Si at 1.0 Å, W₂ at 2.0 Å (the cut goes through a plane of Si₂, and leaves it partly filled, with Si)", "on_the_relaxed_bare_face": "each element's outermost atom lies at a depth of 0.0 Å for Si and 1.1 Å for W", "note": "The lattice lengths are the unstrained crystal's, and the bare levels the strained film's.", "bare_work_function_eV": 5.04}, "fit": "4 cells of W₅Si₃(110) on 3 of Ba₃SnO(110), with [001] along [1-11], in 125.5 Å² and 173 atoms; the film is strained by −1.8% and −4.4% in the plane and +2.7% along its normal", "values": {"work_of_separation_J_per_m2": 1.36, "shortest_distance_across_A": 2.64, "contact_potential_eV": 3.3}, "standard_errors": {"work_of_separation_J_per_m2": 0.05, "contact_potential_eV": 0.15, "shortest_distance_across_A": 0.09}, "definitions": {"work_of_separation_J_per_m2": "The energy to part the interface into two relaxed slabs, with the film still strained.", "shortest_distance_across_A": "The shortest distance between an atom of the substrate and one of the film.", "contact_potential_eV": "The film's work function less the substrate's, on the bare faces that join.", "standard_errors": "Rough allowances for tied endings, a field in a slab, charge in r²SCAN's bands or a semimetal's gap on the k-mesh. They aren't statistical, and leave out the method's own error."}, "search": ["the learned potential PET-MAD, with D3's dispersion, relaxed 40 placings of 3 pairs of endings, and has a work of separation of 1.36 J/m² for this one", "Ba₃SnO ends, before relaxing and in one cell of its face, in Ba, BaSnO at 1.9 Å (the cut goes through a plane of Ba₂, and leaves it partly filled, with Ba)", "W₅Si₃ ends, before relaxing and in one cell of its face, in Si, W₂Si at 1.0 Å, W₂ at 2.0 Å (the cut goes through a plane of Si₂, and leaves it partly filled, with Si)"], "other_endings": ["in the same DFT with W₅Si₃ ending in W₂Si, W₂ at 1.0 Å, W₂Si₂ at 2.4 Å, which ranks 0.04 J/m² behind: contact potential +3.03 eV and work of separation 1.26 J/m², with a bare work function of 4.78 eV for W₅Si₃ and W–Sn nearest across (its joined cell's furthest atom, of Ba, moved 2.00 Å; less sure, for a rearranged joined cell, the start of a reaction or of mixing and a slab that may have changed form)", "in the same DFT with W₅Si₃ ending in Si₂, W₂Si at 1.0 Å, W₂ at 2.0 Å, which ranks 0.20 J/m² behind: contact potential +3.03 eV and work of separation 1.18 J/m², with a bare work function of 4.78 eV for W₅Si₃ and Si–Sn nearest across (its joined cell's furthest atom, of Ba, moved 3.43 Å; less sure, for a rearranged joined cell, the start of a reaction or of mixing and a slab that may have changed form)", "another pair of endings ties with the first, in this ranking or in the potential's alone, so its values could have come first"], "bonding": "shortest distance across 2.64 Å (Si–Sn, the film's atom first); contacts within 1.17 times their covalent radii and 0.7 Å of both atoms' shortest: Si–Sn 0.8 per nm² at 2.64 Å, W–Sn 0.8 per nm² at 2.97 Å, Si–Ba 8.8 per nm² at 3.06–3.67 Å, W–Ba 5.6 per nm² at 3.29–3.98 Å", "structure": {"cell_A": [[5.438, 7.69, 0.0], [-10.876, 7.69, 0.0], [0.0, 0.0, 40.32]], "symbols": "Ba Ba Sn O Ba Ba Ba Sn O Ba Ba Ba Sn O Ba Ba Ba Sn O Ba Ba Ba Sn O Ba Ba Ba Sn O Ba Ba Ba Sn O Ba Ba Ba Sn O Ba Ba Ba Sn O Ba Si W W Si W W W W Si Si W W Si W W Si Si W W Si W W W W Si Si W W Si W W Si Si W W Si W W W W Si Si W W Si W W Si Si W W Si W W W W Si Si W W Si W W Si Si W W Si W W W W Si Si W W Si W W Si Si W W Si W W W W Si Si W W Si W W Si Si W W Si W W W W Si Si W W Si W W Si Si W W Si W W W W Si Si W W Si W W Si", "substrate_atoms": 45, "positions_from_the_learned_potential_A": [[-8.16, 6.25, 6.97], [-5.44, 11.39, 8.32], [-5.44, 7.58, 8.64], [-2.72, 11.89, 8.42], [-2.72, 9.46, 10.19], [-2.72, 13.25, 10.6], [-5.44, 7.69, 12.31], [-5.44, 11.54, 12.31], [-2.72, 7.69, 12.31], [-8.08, 5.74, 14.37], [-2.76, 9.71, 14.19], [-4.49, 11.34, 17.37], [-5.17, 7.71, 15.87], [-2.49, 11.5, 16.0], [-7.85, 7.97, 17.86], [2.71, 6.25, 6.97], [-0.01, 3.7, 8.32], [-5.44, 15.27, 8.64], [2.72, 4.2, 8.42], [-8.16, 9.46, 10.19], [2.72, 5.56, 10.6], [0.0, 0.0, 12.31], [-0.0, 3.85, 12.31], [-8.16, 7.69, 12.31], [2.73, 5.63, 14.22], [-8.13, 9.73, 14.35], [-0.14, 3.31, 17.02], [-5.42, 15.07, 16.17], [2.12, 3.94, 15.95], [3.05, 5.39, 17.76], [-2.72, 6.25, 6.97], [-0.01, 11.39, 8.32], [-0.0, 7.58, 8.64], [-2.72, 4.2, 8.42], [2.72, 9.46, 10.19], [-2.72, 5.56, 10.6], [-0.0, 7.69, 12.31], [0.0, 11.54, 12.31], [2.72, 7.69, 12.31], [-2.92, 5.53, 14.08], [-2.66, 2.0, 14.58], [-0.22, 11.58, 17.0], [0.98, 8.22, 17.58], [-2.37, 4.14, 16.0], [-2.43, 6.47, 17.6], [-6.24, 12.3, 33.35], [-4.43, 6.74, 32.23], [-6.7, 8.26, 32.23], [-4.21, 9.42, 32.36], [-6.13, 10.73, 31.28], [-2.27, 8.12, 31.28], [-6.25, 6.53, 29.87], [-4.88, 8.46, 29.87], [-3.7, 6.21, 29.87], [-7.43, 8.79, 29.87], [-2.28, 8.06, 28.48], [-6.13, 10.78, 28.48], [-4.2, 9.42, 27.54], [-6.65, 8.27, 27.44], [-4.48, 6.73, 27.44], [-7.6, 10.38, 26.4], [-6.24, 12.31, 26.4], [-3.12, 8.66, 25.36], [-5.29, 10.19, 25.36], [-5.57, 7.5, 25.27], [-7.49, 8.86, 24.32], [-3.64, 6.14, 24.32], [-4.89, 8.45, 22.94], [-6.25, 6.54, 22.93], [-2.34, 8.13, 22.93], [-6.07, 10.72, 22.94], [-3.63, 6.18, 21.51], [-7.5, 8.8, 21.51], [-5.56, 7.47, 20.44], [-5.31, 10.16, 20.61], [-3.12, 8.67, 20.59], [-7.59, 10.48, 19.54], [-2.16, 6.54, 33.35], [-0.35, 0.97, 32.23], [-2.62, 2.49, 32.23], [-0.13, 3.65, 32.36], [-2.06, 4.96, 31.28], [-9.07, 10.04, 31.28], [3.27, 8.46, 29.87], [-0.8, 2.7, 29.87], [-10.5, 8.13, 29.87], [-3.35, 3.03, 29.87], [-9.08, 9.99, 28.48], [-2.05, 5.02, 28.48], [-0.13, 3.66, 27.54], [-2.57, 2.5, 27.44], [-0.4, 0.97, 27.44], [-3.52, 4.62, 26.4], [-2.16, 6.54, 26.4], [0.96, 2.89, 25.36], [-1.21, 4.43, 25.36], [-1.48, 1.73, 25.28], [-3.41, 3.09, 24.34], [-10.44, 8.07, 24.32], [-0.8, 2.69, 22.95], [3.29, 8.46, 22.95], [-9.13, 10.05, 22.93], [-1.99, 4.96, 22.94], [-10.4, 8.12, 21.47], [-3.41, 3.0, 21.59], [-1.47, 1.76, 20.45], [-1.24, 4.41, 20.61], [0.97, 2.91, 20.59], [-3.54, 4.41, 19.56], [-8.96, 8.46, 33.35], [-1.71, 10.58, 32.23], [-3.98, 12.11, 32.23], [-6.93, 5.58, 32.36], [-8.85, 6.88, 31.28], [-4.99, 4.27, 31.28], [-3.53, 10.38, 29.87], [-2.16, 12.31, 29.87], [-0.98, 10.05, 29.87], [-4.71, 12.64, 29.87], [-5.0, 4.22, 28.48], [-8.84, 6.94, 28.48], [-6.92, 5.58, 27.54], [-3.93, 12.11, 27.44], [-1.76, 10.58, 27.44], [-4.88, 14.23, 26.4], [-8.96, 8.46, 26.4], [-5.84, 4.81, 25.36], [-8.01, 6.35, 25.36], [-2.84, 11.34, 25.27], [-4.75, 12.7, 24.32], [-0.92, 9.98, 24.32], [-2.18, 12.31, 22.93], [-3.53, 10.39, 22.93], [-5.06, 4.29, 22.94], [-8.8, 6.87, 22.94], [-0.9, 10.05, 21.53], [-4.8, 12.65, 21.48], [-2.83, 11.32, 20.44], [-8.06, 6.3, 20.59], [-5.81, 4.81, 20.58], [-4.95, 14.27, 19.37], [0.56, 10.38, 33.35], [2.37, 4.82, 32.23], [0.1, 6.34, 32.23], [2.59, 7.5, 32.36], [0.66, 8.81, 31.28], [-6.35, 13.89, 31.28], [0.55, 4.61, 29.87], [1.92, 6.54, 29.87], [-7.78, 11.97, 29.87], [-0.63, 6.87, 29.87], [-6.36, 13.83, 28.48], [0.67, 8.86, 28.48], [2.59, 7.5, 27.54], [0.15, 6.35, 27.44], [2.32, 4.81, 27.44], [-0.8, 8.46, 26.4], [0.55, 10.39, 26.4], [3.68, 6.74, 25.36], [1.51, 8.27, 25.36], [1.23, 5.58, 25.28], [-0.69, 6.94, 24.32], [-7.72, 11.91, 24.34], [1.9, 6.54, 22.96], [0.55, 4.63, 22.94], [-6.4, 13.89, 22.97], [0.73, 8.77, 22.9], [-7.72, 11.99, 21.55], [-0.71, 6.93, 21.48], [1.2, 5.6, 20.48], [1.49, 8.27, 20.44], [3.7, 6.76, 20.67], [-0.86, 8.6, 19.41]], "relaxed_positions_A": [[-8.16, 6.25, 6.97], [-5.44, 11.39, 8.32], [-5.44, 7.58, 8.64], [-2.72, 11.89, 8.42], [-2.72, 9.46, 10.19], [-2.72, 13.25, 10.6], [-5.44, 7.69, 12.31], [-5.44, 11.54, 12.31], [-2.72, 7.69, 12.31], [-8.08, 5.7, 14.39], [-2.75, 9.71, 14.18], [-4.26, 11.26, 17.49], [-5.18, 7.68, 15.75], [-2.35, 11.47, 15.99], [-7.76, 7.94, 17.87], [2.71, 6.25, 6.97], [-0.01, 3.7, 8.32], [-5.44, 15.27, 8.64], [2.72, 4.2, 8.42], [-8.16, 9.46, 10.19], [2.72, 5.56, 10.6], [0.0, 0.0, 12.31], [0.0, 3.85, 12.31], [-8.16, 7.69, 12.31], [2.69, 5.59, 14.29], [-8.13, 9.69, 14.38], [-0.27, 3.26, 17.04], [-5.38, 14.96, 16.24], [2.05, 3.87, 15.97], [3.0, 5.32, 17.81], [-2.72, 6.25, 6.97], [-0.01, 11.39, 8.32], [-0.0, 7.58, 8.64], [-2.72, 4.2, 8.42], [2.72, 9.46, 10.19], [-2.72, 5.56, 10.6], [0.0, 7.69, 12.31], [0.0, 11.54, 12.31], [2.72, 7.69, 12.31], [-2.82, 5.54, 14.11], [-2.69, 1.92, 14.53], [0.04, 11.57, 16.85], [0.97, 8.19, 17.64], [-2.56, 4.02, 15.98], [-2.51, 6.59, 17.7], [-6.27, 12.31, 33.45], [-4.46, 6.75, 32.33], [-6.73, 8.27, 32.33], [-4.24, 9.43, 32.46], [-6.16, 10.74, 31.39], [-2.3, 8.13, 31.39], [-6.28, 6.54, 29.98], [-4.91, 8.47, 29.97], [-3.73, 6.21, 29.97], [-7.46, 8.8, 29.97], [-2.31, 8.07, 28.58], [-6.15, 10.79, 28.58], [-4.23, 9.43, 27.65], [-6.68, 8.28, 27.54], [-4.51, 6.74, 27.54], [-7.63, 10.39, 26.51], [-6.27, 12.32, 26.5], [-3.15, 8.67, 25.47], [-5.32, 10.2, 25.47], [-5.59, 7.51, 25.37], [-7.5, 8.86, 24.4], [-3.68, 6.16, 24.4], [-4.91, 8.46, 23.03], [-6.27, 6.55, 23.02], [-2.37, 8.13, 23.04], [-6.1, 10.74, 23.04], [-3.62, 6.17, 21.56], [-7.54, 8.83, 21.59], [-5.58, 7.49, 20.55], [-5.33, 10.16, 20.73], [-3.12, 8.68, 20.71], [-7.6, 10.45, 19.61], [-2.19, 6.55, 33.45], [-0.38, 0.98, 32.33], [-2.65, 2.5, 32.33], [-0.16, 3.66, 32.46], [-2.08, 4.97, 31.39], [-9.1, 10.05, 31.39], [3.24, 8.47, 29.98], [-0.83, 2.71, 29.97], [-10.53, 8.14, 29.97], [-3.38, 3.04, 29.97], [-9.11, 10.0, 28.58], [-2.08, 5.02, 28.58], [-0.15, 3.66, 27.65], [-2.6, 2.51, 27.54], [-0.43, 0.98, 27.54], [-3.55, 4.63, 26.51], [-2.19, 6.55, 26.5], [0.93, 2.9, 25.47], [-1.24, 4.43, 25.47], [-1.51, 1.74, 25.36], [-3.42, 3.09, 24.41], [-10.47, 8.08, 24.4], [-0.83, 2.7, 23.01], [3.25, 8.48, 23.03], [-9.16, 10.06, 23.03], [-2.01, 4.97, 23.03], [-10.4, 8.11, 21.54], [-3.46, 3.02, 21.63], [-1.48, 1.74, 20.53], [-1.26, 4.41, 20.7], [0.96, 2.91, 20.69], [-3.58, 4.44, 19.61], [-8.99, 8.47, 33.45], [-1.74, 10.59, 32.33], [-4.01, 12.12, 32.33], [-6.95, 5.58, 32.46], [-8.88, 6.89, 31.39], [-5.02, 4.28, 31.39], [-3.56, 10.39, 29.98], [-2.19, 12.32, 29.97], [-1.01, 10.06, 29.97], [-4.74, 12.65, 29.97], [-5.03, 4.23, 28.58], [-8.87, 6.95, 28.58], [-6.95, 5.59, 27.65], [-3.96, 12.12, 27.54], [-1.79, 10.59, 27.54], [-4.91, 14.24, 26.51], [-8.99, 8.47, 26.5], [-5.87, 4.82, 25.47], [-8.04, 6.36, 25.47], [-2.87, 11.35, 25.37], [-4.77, 12.7, 24.39], [-0.95, 10.0, 24.4], [-2.19, 12.3, 23.03], [-3.55, 10.4, 23.03], [-5.08, 4.3, 23.04], [-8.82, 6.88, 23.04], [-0.91, 10.05, 21.58], [-4.86, 12.68, 21.53], [-2.87, 11.34, 20.58], [-8.1, 6.31, 20.71], [-5.85, 4.82, 20.69], [-4.96, 14.3, 19.43], [0.53, 10.39, 33.45], [2.34, 4.82, 32.33], [0.07, 6.35, 32.33], [2.56, 7.51, 32.46], [0.63, 8.81, 31.39], [-6.38, 13.9, 31.39], [0.52, 4.62, 29.98], [1.89, 6.55, 29.97], [-7.81, 11.98, 29.97], [-0.66, 6.88, 29.97], [-6.39, 13.84, 28.58], [0.64, 8.87, 28.58], [2.56, 7.51, 27.65], [0.12, 6.36, 27.54], [2.29, 4.82, 27.54], [-0.83, 8.47, 26.51], [0.53, 10.4, 26.5], [3.65, 6.74, 25.47], [1.48, 8.28, 25.47], [1.21, 5.6, 25.37], [-0.7, 6.94, 24.39], [-7.76, 11.93, 24.41], [1.89, 6.54, 23.02], [0.52, 4.64, 23.03], [-6.42, 13.91, 23.07], [0.71, 8.77, 23.0], [-7.73, 11.98, 21.61], [-0.76, 6.94, 21.54], [1.17, 5.59, 20.58], [1.47, 8.29, 20.57], [3.68, 6.76, 20.77], [-0.86, 8.63, 19.49]], "largest_force_eV_per_A": 0.021}, "notes_on_the_results": {"warnings": ["Ba₃SnO has few states at its Fermi level, which its faces, strain or doping can therefore move, and it's calculated without spin–orbit coupling. On this k-mesh its slab shows a gap of 0.11 eV, within which that level is unsure, and the standard errors allow half of it.", "The joined cell has rearranged, moving an atom of Ba in Ba₃SnO by 2.2 Å, and another search could end elsewhere.", "The crystals have begun to react or mix, and the values include that. These atoms have lost at least half of their shortest bonds to their own crystal, and are bonded to the other: 2 Ba of Ba₃SnO (from O to Si).", "In the joined cell, through much of the slab of Ba₃SnO, some distances between neighbours have changed by about 0.3 Å beyond any strain, so it may no longer have the structure that is named."]}, "run_times": ["structure search with the learned potential PET-MAD and D3 (173 atoms): 412 s on 16 vCPUs (AMD EPYC).", "r²SCAN+rVV10 relaxation of a slab in our DFT code, 6 runs (128 to 173 atoms): 192 to 1,809 s each on 16 vCPUs (Intel Xeon).", "r²SCAN+rVV10 single point of a slab in our DFT code, 6 runs (128 to 173 atoms): 119 to 740 s each on 60 vCPUs (Intel Xeon).", "r²SCAN+rVV10 relaxation of a slab in our DFT code (45 atoms): 268 s on 16 vCPUs (Intel Xeon).", "r²SCAN+rVV10 single point of a slab in our DFT code (45 atoms): 378 s on 16 vCPUs (Intel Xeon)."]}